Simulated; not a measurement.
{"formula": "ScAuZnGa", "space_group": "F-43m", "property": "optical response and colour of a metal", "method": {"name": "r²SCAN", "program": "dft", "known_error": "In our tests on 21 metals, its reflectance near 633 nm missed the measured one by 4 percentage points in the median, but by 19 to 28 in copper, TiN and AuAl₂, and in an earlier test by 38 in VN."}, "notes": ["The spectrum is that of independent particles, without local fields or spin–orbit coupling. The free electrons' damping isn't calculated, but taken as 0.1 eV. The transitions between bands are smeared by 0.1 eV, and their lifetimes, which would smooth peaks and dips, are left out.", "A reflectance is a flat surface's at normal incidence, and the colour is that of its mirror reflection in daylight. They and ε are means over polarisations. The film is free-standing and has that mean ε, and the sunlight is AM1.5G. The sphere is far smaller than the wavelength, and a value for a range is a mean over photon energy.", "r²SCAN puts the filled d bands of Au too high, so any transitions from them begin too low, in a true metal by some tenths of an eV.", "The lowest plasmon is taken as the first energy at which ε₁ rises through zero with an ε₂ under 2, or under 5 if that zero is sharp. The strongest peak of energy loss can lie far higher. Over 8 eV ε₁ often grazes zero, so the plasmon can be many eV wide, and another zero could have counted. Its energy hasn't been tested against measurement."], "structure": {"cell": {"a": 6.48}, "sites": [["Sc", "4a", 0, 0, 0], ["Au", "4c", 0.25, 0.25, 0.25], ["Zn", "4b", 0.5, 0.5, 0.5], ["Ga", "4d", 0.75, 0.75, 0.75]], "relaxed_in": "r²SCAN", "starting_structure": "a calculated one from the Alexandria database"}, "values": {"unscreened_plasma_energy_of_free_electrons_eV": 5.92, "lowest_plasmon_eV": 13.52, "interband_onset_eV": null, "reflectance_percent": {"450 nm": 59, "550 nm": 57, "633 nm": 65, "650 nm": 66}, "permittivity_at_633_nm": {"ε1": -9.9, "ε2": 20}, "interband_ε2": {"0.5 eV": 17, "0.75 eV": 13, "1 eV": 27, "1.25 eV": 50, "1.5 eV": 37, "2 eV": 18, "3 eV": 11, "5 eV": 7.5}, "plasmonic_quality_−ε1/ε2_at_633_nm": 0.51, "colour_CIELAB": {"L*": 81, "a*": 4, "b*": 0, "C*": 4}, "sunlight_absorbed_by_an_opaque_piece_percent": 36, "daylight_through_a_10_nm_film_percent": 23, "absorption_of_a_small_sphere_in_water_um2_per_um3": {"400 to 700 nm": 16, "700 to 1350 nm": 3.7}, "mean_interband_ε2_from_800_to_2500_nm": 30}, "ground_state": {"method": "r²SCAN", "program": "dft", "energy_above_hull_meV_per_atom": 114, "magnetic_order": "none"}, "notes_on_the_results": {"notes": ["The mean ε₁ first rises through zero at 0.90 eV, but with an ε₂ of 22 that is too damped to count as a plasmon. The lowest zero that is sharp, or has little loss, is the plasmon at 13.52 eV.", "Up to 8 eV, the mean ε₂ of the transitions between bands has local peaks of 53 at 1.3 eV and 13 at 3.9 eV. It is already over 1 at 0.3 eV, the lowest energy that is looked at, so no onset is given. A clear window, in which it stays under 1 just above the plasmon, is looked for only where the plasmon lies under 5 eV.", "The absorption of a small sphere of it in water has no strong, clear peak between 0.5 and 5 eV, but rises to 69 μm² per μm³ by 5 eV. The sphere's plasmon needs ε₁ near −3.5 and a small ε₂."]}, "run_times": {"this_property": ["r²SCAN single point with independent-particle optics (4 atoms, 1,024 k-points, 54 bands, k·p interpolation between the k-points): 21 s on 4 vCPUs (AMD EPYC)."]}}